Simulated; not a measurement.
{"property": "how strain changes a hop's barrier", "host": "zinc-blende BN", "formula": "BN", "defect": "an interstitial C", "symbol": "C_i", "method": "Plane-wave PAW DFT, in a supercell of 256 sites with one k-point away from Γ, Gaussian smearing of 0.01 eV and no symmetry, at 0 K and without vibrations, dispersion or spin–orbit coupling. The starts are the lowest form and the highest saddle of the lowest path for long-range travel that a search with elastic bands had found in r²SCAN, without strain and with an older build. r²SCAN relaxed the atoms to 0.005 eV/Å without strain, and to 0.01 at each strain of the series. The saddle, to twice those forces, came from a minimum-mode search that tested its curvature and order once but not its ends, and was mostly followed by relaxations across that mode and our own Newton steps along it. HSE06 and PBEsol each moved the atoms again, without strain. Each method has its own lattice and elastic constants, and its cutoff's middle is 570 eV in r²SCAN, 510 eV in HSE06 and 510 eV in PBEsol. Each relaxed cell was searched for lower electronic states. A strained one starts from the unstrained structure and magnetic order, so another form may come lower under strain. Dipoles come from the stress less the perfect supercell's, averaged over the defect's own symmetry. Charged formation energies have Kumagai and Oba's correction, with r²SCAN's static permittivity and its slope in the strain. Their dipoles take the band edge's own slope, in place of the program's estimated offset. A barrier is a plain difference of energies.", "known_error": "This kind missed its check against measurements. The main methods missed five measured migration volumes, all small, by 93% of their mean size on average. Only one was in a host with a gap, germanium, where r²SCAN has the right sign but over twice the size. No saddle's anisotropy was checked. A migration volume can depend on the supercell's size, mostly in oxides and Ge. In r²SCAN a larger supercell changed 13 of 77 migration volumes by over 10% and 0.5 Å³, with a median of 19% among those. Ten of them were among the 32 in oxides, and two among the five in Ge.", "definitions": "Strain and stress are positive in tension. The conventional cell's a lies along x and its b in the plane of x and y, and tensors are listed as xx, yy, zz, yz, xz and xy. The elastic dipole is minus the formation energy's slope in the strain, with the atoms' chemical potentials fixed. The relaxation volume is that energy's slope in the pressure, where 1 Å³ is 6.24 meV/GPa. It's the crystal's change of volume at a fixed number of sites. An atom's listed neighbours are only its nearest, and may leave out bonds that are over about a tenth longer. A charged defect's values depend on where its electrons go, and have the Fermi level tied to the valence band's top unless they name the conduction band. Where a strain splits either edge, dipoles and slopes take its mean. The barrier is the saddle's energy over the lowest form's, which needn't lie beside it, and leaves out the defect's formation. The migration dipole is the saddle's less the mean over the lowest form's orientations, and a positive migration volume means that pressure raises the barrier. Under biaxial strain the crystal is a film on the named plane with a free face, and under uniaxial stress a bar along the named direction with free sides, both by linear elasticity. Slopes are for the printed orientation under each equivalent plane or direction. The series takes at each sign the one that lowers the energy most, as if the defect could turn, and does so for the form and the saddle separately, so it gives the easiest copy of this hop, which needn't be enough for long-range travel. The barrier's slopes hold only while a strain splits the lowest form's orientations by less than kT.", "notes": ["This charge needn't be the stable one at a given Fermi level."], "host_crystal": {"space_group": "F-43m", "a_b_c_Å": {"r²SCAN": [3.61, 3.61, 3.61], "HSE06": [3.596, 3.596, 3.596], "PBEsol": [3.606, 3.606, 3.606]}, "volume_per_atom_Å3": {"r²SCAN": 5.88, "HSE06": 5.81, "PBEsol": 5.86}, "bulk_modulus_GPa": {"r²SCAN": 390, "HSE06": 404, "PBEsol": 386}, "elastic_constants_in_r²SCAN_GPa": {"C11": 823, "C12": 174, "C44": 467}, "band_gap_eV": {"r²SCAN": 5.0, "HSE06": 5.8, "PBEsol": 4.29}, "gap_under_pressure_meV_per_GPa": {"r²SCAN": 3.3, "HSE06": 3.3, "PBEsol": 2.7}}, "lowest_form": {"charge": 2, "net_spin_μB": 0, "structure_in_r²SCAN": {"point_group_within_0.04_Å": "mm2", "in_words": "One C has 2 N at 1.34 Å and 1 B at 1.38 Å, and lies 0.65 Å from a site of B, which in the perfect crystal has 4 neighbours at a mean 1.56 Å. One B lies between the sites, with 1 C at 1.38 Å and 2 N at 1.41 Å.", "nearest_atoms_Å": ["B 0.69 0.00 0.00", "C -0.69 0.00 0.00", "N -1.15 0.89 0.89", "N -1.15 -0.89 -0.89", "N 1.06 -0.96 0.96", "N 1.06 0.96 -0.96"]}, "Bader_charges_and_volumes_in_r²SCAN": "C +0.38 e and 5.3 Å³; B +2.27 e and 1.4 Å³; the perfect host's B +2.26 e and 1.5 Å³; the perfect host's N -2.26 e and 10.3 Å³", "elastic_dipole_eV": {"r²SCAN": [45.7, 18.3, 18.3, -4.1, 0.0, 0.0], "HSE06": [45.3, 18.3, 18.3, -4.4, 0.0, 0.0], "PBEsol": [43.2, 18.0, 18.0, -4.1, 0.0, 0.0]}, "relaxation_volume_Å3": {"r²SCAN": 11.3, "HSE06": 10.8, "PBEsol": 11.0}, "relaxation_volume_with_the_Fermi_level_at_the_conduction_band_Å3": {"r²SCAN": 12.3, "HSE06": 11.9, "PBEsol": 11.8}}, "saddle": {"charge": 2, "net_spin_μB": 0, "structure_in_r²SCAN": {"point_group_within_0.04_Å": "m", "in_words": "One C lies between the sites, with 1 N at 1.20 Å and 1 B at 1.34 Å. One B has 1 C at 1.34 Å and 2 N at 1.47 Å, and lies 0.58 Å from a site of B, which in the perfect crystal has 4 neighbours at a mean 1.56 Å. The host's other largest moves are N by 0.39 Å.", "nearest_atoms_Å": ["B -0.28 -0.55 0.28", "C 0.28 0.55 -0.28", "N 1.01 1.15 -1.01", "N 0.82 -1.10 1.09", "N -1.09 -1.10 -0.82"]}, "Bader_charges_and_volumes_in_r²SCAN": "C +0.47 e and 5.5 Å³; B +2.20 e and 1.6 Å³", "elastic_dipole_eV": {"r²SCAN": [24.2, 37.3, 24.2, -9.8, -0.8, 9.8], "HSE06": [24.2, 36.5, 24.2, -10.1, -0.7, 10.1], "PBEsol": [23.5, 35.0, 23.5, -9.5, -0.8, 9.5]}, "relaxation_volume_Å3": {"r²SCAN": 11.7, "HSE06": 11.2, "PBEsol": 11.3}, "relaxation_volume_with_the_Fermi_level_at_the_conduction_band_Å3": {"r²SCAN": 12.8, "HSE06": 12.3, "PBEsol": 12.2}}, "hop": {"largest_moves_between_its_ends": "C by (0.5, -0.1, -0.5) Å", "barrier_eV": {"r²SCAN": 1.48, "HSE06": 1.61, "PBEsol": 1.42}, "migration_dipole_eV": {"r²SCAN": [-3.2, 9.9, -3.2, -9.8, -0.8, 9.8], "HSE06": [-3.1, 9.3, -3.1, -10.1, -0.7, 10.1], "PBEsol": [-2.9, 8.5, -2.9, -9.5, -0.8, 9.5]}, "migration_volume_Å3": {"r²SCAN": 0.5, "HSE06": 0.4, "PBEsol": 0.4}, "slopes_of_the_barrier": {"meV_per_%_of_biaxial_strain": {"(0 0 1), (1 0 0)": {"r²SCAN": -80, "HSE06": -76, "PBEsol": -70}, "(0 1 0)": {"r²SCAN": 107, "HSE06": 102, "PBEsol": 97}}, "meV_per_%_of_strain_under_uniaxial_stress": {"[1 1 0], [0 1 -1]": {"r²SCAN": -138, "HSE06": -138, "PBEsol": -130}, "[1 -1 0], [0 1 1]": {"r²SCAN": 57, "HSE06": 62, "PBEsol": 59}, "[1 0 -1]": {"r²SCAN": 46, "HSE06": 44, "PBEsol": 41}, "[1 0 1]": {"r²SCAN": 62, "HSE06": 59, "PBEsol": 57}}}, "classical_rates_with_an_assumed_prefactor_of_1e13_per_s": {"at_400_°C": {"log10_of_hops_per_s": {"r²SCAN": 1.9, "HSE06": 1.0, "PBEsol": 2.4}, "factor_at_1_GPa_of_pressure": {"r²SCAN": 0.95, "HSE06": 0.96, "PBEsol": 0.96}, "range_of_the_methods_in_decades": 1.4}}}, "agreement_of_the_methods": "Each of the defect's volumes and slopes has 3 methods. Of the 10 that aren't close to zero, they agree on every sign, and their range is a median 6% of the largest size.", "series_in_r²SCAN": {"hydrostatic_pressure": {"volume_change_%": [-1.5, 0.0, 1.5], "pressure_GPa": [6.04, 0.0, -5.69], "lowest_form": {"mean_distance_from_C_to_its_2_nearest_N_Å": [1.341, 1.344, 1.347]}, "saddle": {"mean_distance_from_C_to_its_1_nearest_N_Å": [1.194, 1.196, 1.198]}, "barrier_eV": [1.494, 1.477, 1.46]}, "biaxial_strain_on_(0 0 1)_unless_another_is_named": {"strain_%": [-2.0, -1.0, 0.0, 1.0, 2.0], "stress_GPa": [-19.91, -9.59, 0.0, 8.9, 17.17], "volume_change_per_unit_strain": 1.58, "lowest_form": {"plane": ["(1 0 0)", "(1 0 0)", null, "(0 0 1)", "(0 0 1)"], "mean_distance_from_C_to_its_2_nearest_N_Å": [1.332, 1.338, 1.344, 1.346, 1.348]}, "saddle": {"plane": ["(0 1 0)", "(0 1 0)", null, "(0 0 1)", "(0 0 1)"], "mean_distance_from_C_to_its_1_nearest_N_Å": [1.183, 1.189, 1.196, 1.196, 1.194]}, "barrier_eV": [1.802, 1.635, 1.477, 1.513, 1.52]}, "uniaxial_stress_along_[1 1 0]_unless_another_is_named": {"strain_%": [-1.0, 0.0, 1.0], "stress_GPa": [-9.6, 0.0, 8.99], "volume_change_per_unit_strain": 0.79, "lowest_form": {"direction": ["[0 1 1]", null, "[1 1 0]"], "mean_distance_from_C_to_its_2_nearest_N_Å": [1.339, 1.344, 1.345]}, "saddle": {"direction": ["[1 0 1]", null, "[1 1 0]"], "mean_distance_from_C_to_its_1_nearest_N_Å": [1.196, 1.196, 1.197]}, "barrier_eV": [1.587, 1.477, 1.403]}}, "run_times": ["r²SCAN relaxation and search for lower states of the perfect supercell, in the DFT code (256 atoms): 100 s on 8 vCPUs (AMD EPYC).", "r²SCAN relaxation and search for lower states, in the DFT code (257 atoms): 202 s on 8 vCPUs (AMD EPYC).", "r²SCAN relaxations and searches for lower states under strain of the perfect supercell, in the DFT code, 7 runs (256 atoms): 153 to 431 s each on 8 vCPUs (AMD EPYC).", "r²SCAN relaxations and searches for lower states under strain, in the DFT code (257 atoms): 826 s on 8 vCPUs (AMD EPYC).", "r²SCAN saddle search and search for lower states, in the DFT code (257 atoms): 656 s on 8 vCPUs (AMD EPYC).", "r²SCAN saddle searches and searches for lower states under strain, in the DFT code (257 atoms): 1,268 s on 8 vCPUs (AMD EPYC).", "HSE06 relaxation and search for lower states of the perfect supercell, in the DFT code (256 atoms): 29 s on one H200.", "HSE06 relaxation and search for lower states, in the DFT code (257 atoms): 38 s on one H100.", "HSE06 saddle search and search for lower states, in the DFT code (257 atoms): 42 s on one H100.", "PBEsol relaxation and search for lower states of the perfect supercell, in the DFT code (256 atoms): 63 s on 8 vCPUs (AMD EPYC).", "PBEsol relaxation and search for lower states, in the DFT code (257 atoms): 124 s on 8 vCPUs (Intel Xeon).", "PBEsol saddle search and search for lower states, in the DFT code (257 atoms): 121 s on 8 vCPUs (AMD EPYC)."]}